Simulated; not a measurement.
{"formula": "SrSc2In3", "space_group": "P4/mmm", "property": "plasma frequency and Fermi velocity", "method": {"name": "r²SCAN", "program": "The DFT code and BoltzTraP2 26.3.1", "known_error": "In our tests on 28 metals, its plasma frequencies missed the measured ones by 13% in the median and were mostly too high, most of all in the magnets Fe and FeSn, at 1.7 and 2.6 times the measured."}, "notes": ["BoltzTraP2 interpolated the bands from 819 irreducible k-points. The sums over the Fermi surface are at 300 K, without spin–orbit coupling. The plasma frequency is Drude's, unscreened. All electrons are taken to have one mean free path λ, which isn't calculated. Correlations that make electrons heavier are left out."], "values": {"plasma_frequency_eV": 3.26, "rms_fermi_velocity_1e5_m_per_s": 3.81, "resistivity_times_mean_free_path_1e-16_ohm_m2": 20.9, "lowest_plasma_frequency_eV": 2.05, "highest_plasma_frequency_eV": 3.71, "resistivity_times_mean_free_path_along_best_axis_1e-16_ohm_m2": 16.4, "resistivity_times_mean_free_path_along_worst_axis_1e-16_ohm_m2": 45.8}, "structure": {"cell": {"a": 3.679, "c": 11.318}, "sites": [["Sr", "1a", 0, 0, 0], ["Sc", "2g", 0, 0, 0.3503], ["In", "1d", 0.5, 0.5, 0.5], ["In", "2h", 0.5, 0.5, 0.2039]], "relaxed_in": "r²SCAN", "starting_structure": "a calculated one from the Alexandria database"}, "ground_state": {"method": "r²SCAN", "program": "dft", "energy_above_hull_meV_per_atom": 54, "magnetic_order": "none"}, "notes_on_the_results": {"notes": ["The plasma frequency is 3.71 eV in the ab plane and 2.05 along c, with a root mean square of 3.26. On their own k-mesh, these sums have 0.72 states per eV and atom at the Fermi level.", "The resistivity times λ is 16.4 × 10⁻¹⁶ Ω m² in the ab plane and 45.8 along c, with a harmonic mean of 20.9."]}, "run_times": {"this_property": ["r²SCAN single point with band energies, 2 runs (6 atoms, 288 k-points): 9 s (bands at 60 k-points) and 14 s (bands at 140 k-points) on 4 vCPUs.", "r²SCAN single point with band energies, 5 runs (6 atoms, 288 k-points): from 8 s to 16 s (both of those: bands at 320 k-points) on 16 vCPUs (AMD EPYC), summing to 55 s.", "BoltzTraP2, band interpolation and Boltzmann transport, 4 runs (6 atoms): from 4 s (6 bands, 60 irreducible k-points) to 10 s (7 bands, 819 irreducible k-points) on 4 vCPUs (AMD EPYC), summing to 24 s.", "Together these used 18 vCPU-minutes."]}}